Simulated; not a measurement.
{"formula": "Nb2VB6", "space_group": "P6/mmm", "property": "Bader charges", "method": {"name": "r²SCAN, with Bader's analysis of the density", "program": "our DFT code", "known_error": "In our tests on over 100 crystals, our DFT code's and VASP's mean charges of an element differed by 0.01 e in the median, and by about 0.3 e at most, in perchlorates, where our DFT code's match a calculation with all the electrons."}, "notes": ["A Bader charge is not an oxidation state: in a salt it's usually smaller, and in an alloy it also counts how the atoms share the space.", "Our own script averages the atoms' charges, and gives any maximum of the density on a bond between two like atoms of a non-metal or metalloid to those atoms.", "Electrons between the atoms, as in an electride, count as an atom's unless the density has a maximum there."], "structure": {"cell": {"a": 3.066, "c": 9.666}, "sites": [["Nb", "2e", 0, 0, 0.3261], ["V", "1a", 0, 0, 0], ["B", "2d", "1/3", "2/3", 0.5], ["B", "4h", "1/3", "2/3", 0.1532]], "relaxed_in": "r²SCAN", "starting_structure": "a calculated one, made by putting other elements into a structure from the Materials Project or the Crystallography Open Database and relaxing it with the learned potential PET-OMat"}, "values": {"mean_charges_e": {"Nb": 1.41, "V": 1.31, "B": -0.69}, "mean_basin_volumes_Å3": {"Nb": 11.3, "V": 8.1, "B": 8.0}}, "ground_state": {"method": "r²SCAN", "program": "our DFT code", "energy_above_hull_meV_per_atom": 14, "magnetic_order": "none"}, "run_times": {"this_property": ["Our DFT code, r²SCAN single point with Bader charges (9 atoms, 1,280 k-points): 13 s on 4 vCPUs (AMD EPYC)."]}}